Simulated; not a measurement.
{"film": "amorphous MgSiO₃", "guest": "Ta", "charge": "+3", "method": "Plane-wave PAW DFT in our DFT code, at Γ, in fixed periodic cells with one added atom of the guest. Many starts were proposed by a learned potential, and r²SCAN found every structure here, with a cutoff of 330 eV, coarse grids and a held total spin. Energies are single points at those structures, with a free spin and the program's search for lower electronic states, in r²SCAN, r²SCAN+rVV10 and PBEsol at 570 eV, and in HSE06 and DD-PBE0 at 510 eV. (The cutoffs are smooth, and the program's warnings quote their upper ends, 10% higher.) Another method may prefer another site, spin or path than r²SCAN's. DD-PBE0 is PBE0 with 1/ε∞ of exact exchange, here 0.4. A full shell with a wide gap was tested for a magnetic state only in r²SCAN. There is no spin–orbit coupling, and no thermal or zero-point term. A cell's highest filled and lowest empty Kohn–Sham levels are given where they lie at the guest, shifted for its images, which can put them outside the gap.", "cells": "The film is modelled by 5 periodic cells, with no surface, which were chosen from 8 for a low energy and a wide gap. They were quenched from the melt, with springs to keep hot anions from pairing: 5 by the learned potential NEP89, under 1 GPa, at a median of about 9 K/ps. The learned potential PET-MAD-S 1.6 then annealed each briefly and kept whichever of 210 or more local disturbances lowered it, and r²SCAN+rVV10 relaxed it to zero stress. This record uses 2 of them.", "check_against_measurements": "This film and charge haven't been checked. In the method's main check, which it missed, singly charged ions' barriers in SiO₂ and As₂Se₃ were about a quarter too low. Six looser comparisons were from 56% too low to 31% too high, and four disputed or doubtful measurements were missed by factors of 2 to 9.", "known_errors": "Cells' barriers scatter by a median 21% of their mean. A missed chain leaves a barrier too high, and a missed site too low. Searched twice as hard from another seed, 11 barriers under 2.8 eV moved by a mean of 7% (37% at worst). Higher ones are usually too high: 11 moved by a mean of 12% (39% at worst), mostly downwards. The RPA, at r²SCAN's structures, differed from 113 full shells' barriers by a mean of 4%, and VASP's r²SCAN from 14 barriers by 1%. In cells four times as large, 9 barriers at charge +1 moved by a mean of 1.4%, and 3 other saddles weren't found again. Real films have rarer and deeper traps, and other defects, than a few small cells do.", "film_alone": {"atoms_in_a_cell": {"Mg": 22, "O": 66, "Si": 22}, "density_g_per_cm3": 2.81, "r²SCAN_permittivity_at_Γ_as_a_median_of_three_cells": {"static": 7.14, "optical": 2.53}, "gap_at_Γ_eV": {"r²SCAN": 4.49, "r²SCAN+rVV10": 4.39, "PBEsol": 3.8, "HSE06": 5.57, "DD-PBE0": 7.84}}, "definitions": "A cell's barrier is the highest top on the lowest chain of hops found that takes the guest from its lowest site to a site at least 10 Å away, and counts from the lowest site. The search, in r²SCAN, pulled the guest from the low sites in many directions, ran elastic bands between some of them, converged the saddles that mattered, and relaxed to both sides of each. The other methods were run only at the first site and r²SCAN's one or two highest tops, so they can miss their own highest. It's that atom's own barrier, with no field and no other defect. The charge is the whole cell's, and the barrier has no correction for its images. The film's strain energy is that of its atoms as they stand, with the guest taken away, over the untouched film. Its lasting change compares the last site with the first, each emptied and relaxed. Two of the film's atoms count as bonded up to 0.33 Å over their covalent radii's sum, unless both are Si, Ge, B or P and they share two or more N, O or C neighbours. A bond is listed as broken or made only if their distance also changes by over 0.5 Å, and a metal's contacts with metals, Si or Ge aren't listed.", "this_charge's_mean_energy_over_the_stablest_at_mid-gap_eV": {"r²SCAN": 0.0, "HSE06": 0.0}, "mean_barrier_eV": {"r²SCAN": 6.19, "r²SCAN+rVV10": 6.19, "PBEsol": 5.97, "HSE06": 6.11, "DD-PBE0": 6.1}, "methods_spread_percent_of_r²SCAN's": 4, "methods_agree_on_the_cells'_order": true, "rates": {"about": "log₁₀ of the rate a second of such a move, from each method's mean barrier, with an assumed prefactor of 10¹³ a second, no field, and the film and the charge unchanged. An error of 0.2 eV is 1.5 powers of ten at 400 °C.", "100 °C": {"r²SCAN": -70.6, "r²SCAN+rVV10": -70.6, "PBEsol": -67.6, "HSE06": -69.5, "DD-PBE0": -69.4, "r²SCAN's_slowest_and_fastest_cells": [-80.8, -60.4]}, "400 °C": {"r²SCAN": -33.3, "r²SCAN+rVV10": -33.3, "PBEsol": -31.7, "HSE06": -32.7, "DD-PBE0": -32.7, "r²SCAN's_slowest_and_fastest_cells": [-39.0, -27.7]}}, "by_cell": {"cell 1": {"search": "543 pulls (116 of them drawing together atoms of the film that had lost a bond) and 23 bands met 410 sites and 30 converged saddles, in 32,354 force calls, of which the last 2,465 gained little or nothing.", "barrier_eV": {"r²SCAN": 5.43, "r²SCAN+rVV10": 5.43, "PBEsol": 4.81, "HSE06": 5.31, "DD-PBE0": 5.38}, "r²SCAN": {"lowest_site": {"film's_bonds_changed": {"broken": {"Mg–O": 8, "Si–O": 1}, "made": {"Mg–O": 5}}, "neighbours_Å": "O 1.76, O 1.93, O 2.02, O 2.07, Si 2.65, O 2.88", "guest's_Bader_charge_e": 2.59, "cell's_moment_μB": 0, "highest_filled_level": {"over_the_film's_valence_edge_eV": -0.46, "share_on_the_guest": 0.23}, "lowest_empty_level": {"over_the_film's_valence_edge_eV": 2.59, "share_on_the_guest": 0.56}, "film's_strain_energy_eV": 12.45, "atoms_within_3.6_Å_of_the_guest_xyz": "O 1.12 0.38 1.30; O 1.24 -0.62 -1.34; O -1.96 -0.41 0.25; O -0.79 1.91 -0.16; Si -0.32 -2.10 1.58; O -1.55 0.70 -2.33; Si -1.57 2.17 -1.60; Si 2.62 -1.52 -1.06; Si -3.23 0.26 1.01; O 3.12 -1.51 0.47; O -0.70 -1.51 3.09; Mg 2.51 -0.92 2.27; Mg -1.15 2.95 1.54; Mg -0.23 -0.10 -3.59"}, "highest_top": {"distance_from_the_lowest_site_Å": 3.5, "film's_bonds_changed_since_then": {"broken": {"Mg–O": 7}, "made": {"Mg–O": 4, "Si–O": 2}}, "neighbours_Å": "O 1.98, O 2.04, O 2.10, O 2.11, O 2.16, O 2.41", "guest's_Bader_charge_e": 2.22, "cell's_moment_μB": 0, "highest_filled_level": {"over_the_film's_valence_edge_eV": 0.28, "share_on_the_guest": 0.36}, "lowest_empty_level": {"over_the_film's_valence_edge_eV": 1.93, "share_on_the_guest": 0.61}, "film's_strain_energy_eV": 11.22, "atoms_within_3.6_Å_of_the_guest_xyz": "O 1.59 0.52 -1.05; O -0.74 -1.08 1.57; O -0.19 2.03 -0.49; O 1.49 -1.33 0.68; O -1.00 -0.58 -1.82; O -2.08 1.02 0.68; Si 0.10 -2.33 0.90; Si -1.14 2.35 0.83; Si -0.46 -2.26 -1.59; Si 1.79 2.16 -0.73; O 1.87 2.30 0.92; Mg 2.56 -1.28 -1.19; O -0.52 2.18 2.28; O -0.91 -3.12 -0.11; Mg -2.83 -0.60 1.74; Si -2.60 -0.03 -2.21"}, "hops": [{"top_eV": 5.43, "top_is": "the highest point of a pull or a band, as no saddle converged", "neighbours_at_the_top_Å": "O 1.98, O 2.04, O 2.10, O 2.11, O 2.16, O 2.41", "next_site_eV": 3.31, "neighbours_there_Å": "O 1.77, O 2.03, O 2.05, O 2.08, O 2.20, O 2.37", "guest_moves_Å": 4.3, "film's_largest_move_Å": 2.1, "lesser_sites_passed": 2}, {"top_eV": 4.49, "neighbours_at_the_top_Å": "O 1.87, O 2.06, O 2.07, O 2.08, O 2.19, O 2.33", "next_site_eV": 3.57, "neighbours_there_Å": "O 2.03, O 2.07, O 2.07, O 2.09, O 2.22, O 2.27, Mg 2.75, O 2.92", "guest_moves_Å": 0.7, "film's_largest_move_Å": 2.2, "lesser_sites_passed": 1}, {"top_eV": 4.4, "top_is": "the highest point of a pull or a band, as no saddle converged", "neighbours_at_the_top_Å": "O 1.99, O 2.08, O 2.12, O 2.21, O 2.28, O 2.28, Mg 2.77", "next_site_eV": 3.21, "neighbours_there_Å": "O 1.98, O 2.05, O 2.08, O 2.18, O 2.22, O 2.30", "guest_moves_Å": 0.3, "film's_largest_move_Å": 1.2}, {"top_eV": 4.29, "neighbours_at_the_top_Å": "O 1.99, O 2.02, O 2.03, O 2.17, O 2.28, O 2.85", "next_site_eV": 2.22, "neighbours_there_Å": "O 1.96, O 2.06, O 2.08, O 2.11, O 2.23, O 2.23, Si 2.46", "guest_moves_Å": 2.7, "film's_largest_move_Å": 1.2, "lesser_sites_passed": 1}, {"top_eV": 4.78, "neighbours_at_the_top_Å": "O 1.96, O 1.98, O 1.99, O 2.08, O 2.24", "next_site_eV": 3.33, "neighbours_there_Å": "O 1.93, O 1.99, O 2.09, O 2.13, O 2.23", "guest_moves_Å": 2.3, "film's_largest_move_Å": 2.4, "lesser_sites_passed": 2}, {"top_eV": 4.28, "neighbours_at_the_top_Å": "O 1.95, O 2.04, O 2.04, O 2.09, O 2.18, O 2.60, Si 2.84", "next_site_eV": 3.52, "neighbours_there_Å": "O 1.93, O 2.02, O 2.05, O 2.12, O 2.17, O 2.30, Si 2.64", "guest_moves_Å": 1.2, "film's_largest_move_Å": 1.3}], "film's_bonds_changed_at_the_end": {"broken": {"Mg–O": 14}, "made": {"Mg–O": 11, "Si–O": 1}}, "lasting_change_in_the_film_eV": -0.37}}, "cell 2": {"search": "684 pulls (197 of them drawing together atoms of the film that had lost a bond) and 19 bands met 504 sites and 16 converged saddles, in 39,358 force calls, of which the last 15,099 gained little or nothing.", "barrier_eV": {"r²SCAN": 6.94, "r²SCAN+rVV10": 6.96, "PBEsol": 7.13, "HSE06": 6.91, "DD-PBE0": 6.83}, "r²SCAN": {"lowest_site": {"film's_bonds_changed": {"broken": {"Mg–O": 26, "Si–O": 2}, "made": {"Mg–O": 26, "Si–O": 1}}, "neighbours_Å": "O 1.89, O 1.94, O 2.05, O 2.09, O 2.15, O 2.20, Si 2.65", "guest's_Bader_charge_e": 2.85, "cell's_moment_μB": 0, "highest_filled_level": {"over_the_film's_valence_edge_eV": -0.17, "share_on_the_guest": 0.16}, "lowest_empty_level": {"over_the_film's_valence_edge_eV": 2.82, "share_on_the_guest": 0.42}, "film's_strain_energy_eV": 13.93, "atoms_within_3.6_Å_of_the_guest_xyz": "O 0.86 -1.64 -0.36; O -1.90 -0.35 0.12; O 0.18 1.34 1.54; O -0.53 -0.19 -2.02; O 1.75 1.05 -0.68; O -0.73 1.99 -0.59; Si -0.32 -1.08 2.40; Mg 1.01 2.69 0.33; Mg -0.46 -2.63 -1.57; O -1.60 -2.12 2.15; Si -0.48 1.61 3.01; Si -3.44 0.15 0.41; Si 0.13 -0.36 -3.48; O -1.17 0.14 3.35; Si 3.37 1.02 -0.54"}, "highest_top": {"distance_from_the_lowest_site_Å": 8.2, "film's_bonds_changed_since_then": {"broken": {"Mg–O": 18, "Si–O": 1}, "made": {"Mg–O": 20, "Si–O": 2}}, "neighbours_Å": "O 1.97, O 1.99, O 2.16, O 2.30, O 2.31", "guest's_Bader_charge_e": 2.1, "cell's_moment_μB": 2.0, "guest's_Hirshfeld_moment_μB": 1.51, "highest_filled_level": {"over_the_film's_valence_edge_eV": 1.53, "share_on_the_guest": 0.67}, "lowest_empty_level": {"over_the_film's_valence_edge_eV": 2.27, "share_on_the_guest": 0.66}, "film's_strain_energy_eV": 9.29, "atoms_within_3.6_Å_of_the_guest_xyz": "O -1.76 -0.85 0.28; O -0.90 1.76 -0.22; O 0.85 1.03 -1.70; O 0.44 -1.12 1.97; O 0.71 -1.63 -1.46; Si -0.05 2.37 -1.50; O 3.02 0.61 -0.70; Si 0.98 -3.02 -0.61; O 2.03 -2.47 0.51; Mg -1.45 -2.06 2.13; O -0.46 -3.33 0.11; Si -0.11 -0.22 3.38; O -1.64 -0.09 2.99; Si 2.47 0.82 -2.23; Si 1.92 -1.99 2.06"}, "hops": [{"top_eV": 3.59, "neighbours_at_the_top_Å": "O 1.78, O 1.96, O 1.99, O 2.10, Si 2.71, O 2.89", "next_site_eV": 2.7, "neighbours_there_Å": "O 1.78, O 1.99, O 2.13, O 2.14, O 2.18, O 2.75, Si 2.79", "guest_moves_Å": 2.5, "film's_largest_move_Å": 2.1, "lesser_sites_passed": 1}, {"top_eV": 5.09, "neighbours_at_the_top_Å": "O 1.76, O 1.86, O 2.01, Si 2.58", "next_site_eV": 4.15, "neighbours_there_Å": "O 1.80, O 2.02, O 2.04, O 2.07, Si 2.54, O 2.65", "guest_moves_Å": 2.6, "film's_largest_move_Å": 2.1, "lesser_sites_passed": 1}, {"top_eV": 5.46, "neighbours_at_the_top_Å": "O 1.97, O 2.05, O 2.08, O 2.29, O 2.46, O 2.76, Si 2.78", "next_site_eV": 4.76, "neighbours_there_Å": "O 1.91, O 2.00, O 2.00, O 2.16, O 2.32", "guest_moves_Å": 1.8, "film's_largest_move_Å": 1.8, "lesser_sites_passed": 3}, {"top_eV": 6.04, "top_is": "the highest point of a pull or a band, as no saddle converged", "neighbours_at_the_top_Å": "O 1.85, O 2.01, O 2.15, O 2.16, O 2.27", "next_site_eV": 4.9, "neighbours_there_Å": "O 1.85, O 2.01, O 2.15, O 2.16, O 2.25", "guest_moves_Å": 0.9, "film's_largest_move_Å": 2.0, "lesser_sites_passed": 3}, {"top_eV": 6.94, "top_is": "the highest point of a pull or a band, as no saddle converged", "neighbours_at_the_top_Å": "O 1.97, O 1.99, O 2.16, O 2.30, O 2.31", "next_site_eV": 4.53, "neighbours_there_Å": "O 1.86, O 1.89, O 2.05, O 2.20, O 2.85", "guest_moves_Å": 2.1, "film's_largest_move_Å": 1.6}, {"top_eV": 5.95, "top_is": "the highest point of a pull or a band, as no saddle converged", "neighbours_at_the_top_Å": "O 1.90, O 1.92, O 1.94, O 2.44, Mg 2.76, O 2.90", "next_site_eV": 3.76, "neighbours_there_Å": "O 2.01, O 2.04, O 2.06, O 2.08, O 2.14", "guest_moves_Å": 3.3, "film's_largest_move_Å": 1.7, "lesser_sites_passed": 1}], "film's_bonds_changed_at_the_end": {"broken": {"Mg–O": 13, "Si–O": 1}, "made": {"Mg–O": 14, "Si–O": 2}}, "lasting_change_in_the_film_eV": 1.51}}}, "doubts": ["Some of these results are doubtful; see the notes after them."], "notes_on_the_results": {"doubts": ["The highest top in cell 1 is the highest point of a pull or a band, as no saddle converged, so it's rough.", "At the highest top in cell 2, the state in r²SCAN, r²SCAN+rVV10, PBEsol, HSE06 and DD-PBE0 has a moment of about 2 μB, but the structure was found with 0.", "The highest top in cell 2 is the highest point of a pull or a band, as no saddle converged, so it's rough.", "In cell 2 the guest leaves the film damaged, so a lower way probably exists, which may be a collective one."]}, "run_times": ["further relaxations at one charge, in r²SCAN at the searches' cutoff, in our DFT code, 2 runs (111 atoms): 105 to 106 s each on one H100.", "a stretch of the search for hops, in r²SCAN at the searches' cutoff, in our DFT code, 5 runs (111 atoms): 418 to 3,436 s each on one H100.", "searches for saddles and their ends with a learned potential, and not DFT, 4 runs (111 atoms): 790 to 882 s each on one shared H100.", "bands that could complete a lower chain, in r²SCAN at the searches' cutoff, in our DFT code, 2 runs (111 atoms): 83 to 111 s each on one H100.", "single points in r²SCAN, with the search for lower states, in our DFT code, 8 runs (110 to 111 atoms): 113 to 1,956 s each on 8 vCPUs (AMD EPYC 9755).", "single points in r²SCAN, then r²SCAN+rVV10, then PBEsol, with the search for lower states, in our DFT code, 4 runs (111 atoms): 282 to 823 s each on 8 vCPUs (AMD EPYC 9755).", "single points in HSE06, then DD-PBE0, with the search for lower states, in our DFT code, 4 runs (111 atoms): 46 to 68 s each on one H100.", "relaxations of the film with the guest taken out, in r²SCAN at the searches' cutoff, in our DFT code, 2 runs (110 atoms): 500 to 628 s each on 4 vCPUs (AMD EPYC 9755)."]}